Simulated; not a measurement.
{"formula": "TiO", "space_group": "P1", "property": "Bader charges", "method": {"name": "r²SCAN+U (U = 1.4 eV on Ti), with Bader's analysis of the density", "program": "our DFT code", "known_error": "In our tests on over 100 crystals, our DFT code's and VASP's mean charges of an element differed by 0.01 e in the median, and by about 0.3 e at most, in perchlorates, where our DFT code's match a calculation with all the electrons."}, "notes": ["Sites are numbered by element in the order of the structure's list, and are given only where an element's atoms differ by 0.05 e or more.", "A Bader charge is not an oxidation state: in a salt it's usually smaller, and in an alloy it also counts how the atoms share the space.", "Our own script averages the atoms' charges, and gives any maximum of the density on a bond between two like atoms of a non-metal or metalloid to those atoms.", "The remaining notes are on the crystal's structure and ground state.", "r²SCAN+U can choose the wrong magnetic order, or give one to a crystal that really has none.", "A U can give moments to a compound with one d electron that really has none, as it does the metal SrVO₃, and VO₂, whose ions really pair."], "caution": "The crystal's structure or ground state is in some doubt; see the notes after the results.", "values": {"mean_charges_e": {"Ti": 1.45, "O": -1.45}, "charges_of_unlike_sites_e": {"Ti1": 1.46, "Ti2": 1.41, "Ti3": 1.36, "Ti4": 1.67, "Ti5": 1.39, "Ti6": 1.46, "Ti7": 1.4, "O1": -1.44, "O2": -1.49, "O3": -1.44, "O4": -1.45, "O5": -1.44, "O6": -1.44, "O7": -1.45}, "mean_basin_volumes_Å3": {"Ti": 10.1, "O": 12.0}}, "structure": {"cell": {"a": 5.268, "b": 5.218, "c": 5.952, "alpha": 105.46, "beta": 89.62, "gamma": 100.75}, "sites": [["Ti", "1a", 0, 0, 0], ["Ti", "1a", 0.0043, 0.0068, 0.4846], ["Ti", "1a", 0.2346, 0.4862, 0.3704], ["Ti", "1a", 0.2799, 0.499, 0.8458], ["Ti", "1a", 0.5284, 0.9892, 0.2334], ["Ti", "1a", 0.7524, 0.4692, 0.5949], ["Ti", "1a", 0.7574, 0.4552, 0.1136], ["O", "1a", 0.1092, 0.7327, 0.6772], ["O", "1a", 0.1284, 0.7385, 0.1728], ["O", "1a", 0.3738, 0.2486, 0.0588], ["O", "1a", 0.3863, 0.2311, 0.532], ["O", "1a", 0.6422, 0.7254, 0.4094], ["O", "1a", 0.6471, 0.7285, 0.9294], ["O", "1a", 0.9021, 0.2484, 0.8015]], "relaxed_in": "r²SCAN+U (U = 1.4 eV on Ti)", "starting_structure": "a calculated one from the Open Quantum Materials Database"}, "ground_state": {"method": "r²SCAN+U", "program": "our DFT code", "energy_above_hull_meV_per_atom": 49, "magnetic_order": "ferrimagnetic"}, "notes_on_the_results": {"notes": ["The remaining notes are on the crystal's structure and ground state.", "Another structure of this formula, one from the Materials Project in space group P-62m, lies 36 meV per atom below the crystal.", "The lowest calculated mixture of competing phases rests on the fitted energy of Ti, with which that metal's compounds are usually off by 0.1 eV for each of its atoms, and seldom by over 0.3. Alloys and other metal-rich compounds of Ti are left out in r²SCAN+U, and one of them might lower the mixture."]}, "run_times": {"this_property": ["Our DFT code, r²SCAN+U single point with Bader charges (14 atoms, 280 k-points, spin-polarised): 66 s on 16 vCPUs (AMD EPYC)."]}}